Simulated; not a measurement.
{"formula": "LiSr2OsN4", "space_group": "P2_1/m", "property": "Mössbauer parameters", "of": {"nucleus": "189Os"}, "method": {"name": "r²SCAN", "program": "dft", "known_error": "These runs use the DFT code's usual PAW data, as the ground state did."}, "notes": ["The parameters are for atoms at rest. Velocities are for the γ ray of 36.2 keV. The coupling is eQVzz, for the ground level's tabulated quadrupole moment Q of +860 mb (Stone, IAEA, INDC(NDS)-0833, 2021).", "The hyperfine field rests on the calculated magnetic order, leaves out its orbital and dipolar parts, which can be as large, and isn't given as a value. It has hardly been tested at this nucleus, and may be several times off.", "The isomer shift is against a source of ¹⁸⁹Ir, from the density at the nucleus by a straight line that is fitted to the measured shifts of 5 sites. So few sites, none of them in an alloy, make the known error itself unsure, and three of them are complex ions, which we calculated in salts of our own choice. We haven't compared this nucleus's calculated couplings with measured ones.", "Spin–orbit coupling is left out, which can move the gradients at and beside Os. In our tests it moved some heavy elements' by next to nothing, and Bi's in Bi₂Se₃ by over half.", "The gradients are those of the magnetic state, whose order, uneven filling of the orbitals or slight distortion can give a site a gradient or an asymmetry that the structure's symmetry forbids.", "The gradient at Os depends on how its open d shell is filled, which spin–orbit coupling, left out here, can change. In our tests on four salts of Fe with nearly degenerate d orbitals, the splittings were mostly 1.6 to 3 times too large.", "The remaining notes are on the crystal's structure and ground state.", "r²SCAN can choose the wrong magnetic order, or give one to a crystal that really has none."], "caution": "The crystal's structure or ground state is in some doubt; see the notes after the results.", "structure": {"cell": {"a": 6.162, "b": 5.824, "c": 6.895, "beta": 106.73}, "sites": [["Li", "2e", 0.1893, 0.25, 0.3117], ["Sr", "2e", 0.7229, 0.25, 0.4303], ["Sr", "2e", 0.7661, 0.25, 0.9414], ["Os", "2e", 0.2258, 0.25, 0.8019], ["N", "2e", 0.3842, 0.25, 0.067], ["N", "2e", 0.3957, 0.25, 0.6237], ["N", "4f", 0.0305, 0.0063, 0.7499]], "relaxed_in": "r²SCAN", "starting_structure": "a guess, made by putting other elements into another crystal's structure, and relaxing or resizing it with learned potentials"}, "values": {"sites": {"Os": {"isomer_shift_mm_per_s": -2.79, "quadrupole_coupling_mm_per_s": -11.41, "Vzz_1e21_V_per_m2": -16.0, "asymmetry": 0.36, "Vzz_axis": "at 64° to its shortest bond (to N)", "contact_hyperfine_field_T": null}}}, "ground_state": {"method": "r²SCAN", "program": "dft", "energy_above_hull_meV_per_atom": 0, "magnetic_order": "antiferromagnetic"}, "notes_on_the_results": {"notes": ["At Os the calculation gives a contact hyperfine field of size 20.7 T.", "By Löwdin's projections in the DFT code, Os's d orbitals hold 6.01 electrons, and dxy + dx²−y² − (dxz + dyz)/2 − dz² is −0.18, with z along the axis of Vzz. These counts move charge from anions to cations, so they compare only between sites with like neighbours, and to about 0.03 electron. A positive imbalance makes Vzz more positive, but uneven p orbitals, which aren't counted, often outweigh it.", "The remaining notes are on the crystal's structure and ground state.", "In r²SCAN, a gap as narrow as this crystal's is often half the real one, or less."]}, "run_times": {"this_property": ["r²SCAN single point with electric field gradients (32 atoms, 105 k-points, spin-polarised): 56 s on 16 vCPUs (Intel Xeon).", "r²SCAN single point (32 atoms, 105 k-points, spin-polarised): 58 s on 16 vCPUs (AMD EPYC).", "Together these used 30 vCPU-minutes."]}}